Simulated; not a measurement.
{"formula": "Rb2CmO3", "space_group": "C2/m", "property": "relaxed structure and formation energy", "method": {"name": "r²SCAN", "program": "dft", "known_error": "On compounds of Pa to Cm in our tests, with or without rVV10, it missed over 50 measured formation enthalpies by 0.07 to 0.08 eV per atom and 147 volumes by 2.2% on average."}, "notes": ["DFT took every step of the relaxation. No distortion of lower symmetry was looked for, except any that an order of spins or orbitals brings, so the crystal may be unstable against one.", "The values with spin–orbit coupling rest on a further run, with no atom moved and the spins started along c. All the others leave it out. With Pa to Cm we haven't tested the coupling's effect on the formation energy against measurement, and it can differ much between functionals and between programs.", "The hull is built from a list of measured and predicted phases of these elements, in the same method. Most of those were relaxed by a learned potential and then loosely by DFT, which in a few left the potential's cell as it was.", "In our tests the cohesive energies of Th to Cm missed by up to 1 eV per atom.", "The density takes Cm's mass number as 247.", "The states at the Fermi level are averaged over about 0.1 eV.", "A label such as Rb1 counts that element's sites, in the structure's order.", "The formation energy is relative to bcc Rb, antiferromagnetic distorted double hcp Cm and O₂ molecules.", "Nearly all the compounds of Cm from which the hull is built are copies of like elements' compounds, so a missing competing phase is likelier than usual.", "A partly filled 5f shell has several states in r²SCAN, and a calculation can end in one that is up to 0.1 eV per atom above the lowest, with another gap and another ranking of the magnetic orders.", "The moments on curium are the spins alone, without the orbital moment, which opposes the spin and is usually as large or larger. The real moments on curium, and their order, may be quite different, or they may vanish.", "Curium has no stable isotope, so this crystal is radioactive.", "r²SCAN can choose the wrong magnetic order in a metal."], "caution": "Some of these results are doubtful; see the notes after them.", "values": {"formation_energy_eV_per_atom": -2.208, "energy_above_hull_meV_per_atom": 8, "cohesive_energy_eV_per_atom": 4.51, "band_gap_eV": 0.0, "states_at_fermi_level_per_eV_per_atom": 0.48, "unenhanced_sommerfeld_coefficient_mJ_per_K2_per_mol_of_atoms": 1.14, "density_g_per_cm3": 6.83, "volume_Å3_per_atom": 18.89, "magnetic_order": "ferromagnetic", "kind_of_order_is_decided_in_this_method": true, "net_moment_μB_per_formula_unit": 6.0, "formation_energy_with_spin_orbit_eV_per_atom": -2.236, "band_gap_with_spin_orbit_eV": 0.0, "states_at_fermi_level_with_spin_orbit_per_eV_per_atom": 0.58, "dimensions_of_bonding": 3, "is_polar": false, "nearest_neighbours_Å": {"Cm–O": 2.29, "Rb–O": 2.7}, "neighbours": {"Rb1": "6 O (2 at 2.70 and 4 at 3.09 Å, the nearest two 180° apart)", "Rb2": "6 O (2 at 2.79 and 4 at 2.81 Å) [RbO₆ octahedron, angles 78 to 102°]", "Rb3": "6 O (2 at 2.71, 2 at 3.03 and 2 at 3.15 Å)", "Cm": "6 O (4 at 2.29 and 2 at 2.30 Å) [CmO₆ octahedron, angles 75 to 101°]", "O1": "2 Cm at 2.29 Å (105° apart) and 4 Rb (1 at 2.70, 1 at 2.79 and 2 at 3.03 Å)", "O2": "2 Cm at 2.29 and 2.30 Å (105° apart) and 4 Rb at 2.71 to 3.15 Å"}, "shortest_distances_of_other_pairs_Å": {"Rb–Rb": 3.38, "Rb–Cm": 3.63, "Cm–Cm": 3.64}, "lowest_mixture_of_other_formulas": [{"formula": "Rb3CmO4", "space_group": "P2/c", "share_of_atoms": 0.667, "formation_energy_eV_per_atom": -1.963, "structure_is_by_analogy": true}, {"formula": "RbCmO2", "space_group": "P6_3/mmc", "share_of_atoms": 0.333, "formation_energy_eV_per_atom": -2.72, "structure_is_by_analogy": true}], "energy_above_that_mixture_meV_per_atom": 8}, "structure": {"cell": {"a": 6.321, "b": 10.907, "c": 6.92, "beta": 108.16}, "sites": [["Rb", "2a", 0, 0, 0], ["Rb", "2d", 0, 0.5, 0.5], ["Rb", "4g", 0, 0.3448, 0], ["Cm", "4h", 0, 0.1672, 0.5], ["O", "4i", 0.1673, 0, 0.6858], ["O", "8j", 0.2347, 0.1992, 0.3104]], "relaxed_in": "r²SCAN", "before_relaxation": {"source": "a guess, made by putting other elements into another crystal's structure, with its cell estimated from like compounds, by learned potentials and a fit to DFT's volumes", "space_group": "C2/m", "cell": {"a": 6.384, "b": 11.014, "c": 6.929, "beta": 108.24}, "sites": [["Rb", "2a", 0, 0, 0], ["Rb", "2d", 0, 0.5, 0.5], ["Rb", "4g", 0, 0.3445, 0], ["Cm", "4h", 0, 0.1672, 0.5], ["O", "4i", 0.1661, 0, 0.6842], ["O", "8j", 0.2372, 0.1995, 0.3123]]}}, "notes_on_the_results": {"notes": ["Through its 6 O, Cm shares edges with 3 Cm. That count leaves out Rb.", "Another structure of this formula, one built by analogy in space group Fddd, lies 11 meV per atom above the crystal.", "The relaxed crystal is itself among the listed phases, one built by analogy with a form of Rb₂CeO₃.", "r²SCAN puts the filled 5f levels of curium too high and the empty ones too low, which can close a gap, and then makes its magnetic order unreliable. Such salts are usually insulators, so the real crystal may well have a gap."]}, "run_times": {"relaxation_and_ground_state": ["r²SCAN single point (12 atoms, 36 k-points, spin-polarised): 35 s on 4 vCPUs (Intel Xeon).", "r²SCAN single point, 22 runs (spin-polarised): from 16 s (12 atoms, 135 k-points, light settings) to 1.9 min (48 atoms, 48 k-points, light settings) on 16 vCPUs, summing to 19 min.", "r²SCAN relaxation (12 atoms, 180 k-points, spin-polarised, 6 steps): 2.6 min on 16 vCPUs (Intel Xeon).", "r²SCAN single point with band energies, 2 runs (12 atoms, 450 k-points, spin-polarised): 76 s (bands at 10 k-points) and 1.9 min (bands at 272 k-points) on 16 vCPUs (Intel Xeon).", "r²SCAN single point with density of states (12 atoms, 100 k-points, 800-point k-mesh for the density of states, spin-polarised): 53 s on 16 vCPUs (Intel Xeon).", "r²SCAN+SOC single point with density of states (12 atoms, 100 k-points, 800-point k-mesh for the density of states): 5.3 min on 16 vCPUs (Intel Xeon).", "Together these used 8.4 vCPU-hours."]}}